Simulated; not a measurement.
{"formula": "CsK2Ho(PO4)2", "space_group": "P-3m1", "property": "point defect", "of": {"defect": "K on Ho's site"}, "method": {"name": "r²SCAN supercell at one k-point, searched from several starting structures in PBEsol, relaxed in VASP, given its energies by single points in our DFT code, corrected for its size, and set against HSE06's band edges", "program": "VASP 6.6.1 for the supercells' structures, with our DFT code for their energies, our DFT code for the band edges and the permittivity, and pydefect 0.10.1 for the correction", "known_error": "This sort of defect wasn't checked systematically, but donors' levels deeper than 0.1 eV were 0.4 eV from measured ones on average, and anion vacancies' 0.6 eV, and localised holes were up to 0.8 eV too deep; formation energies were 0.5 eV off for Schottky and Frenkel pairs, nearly all in halides, and a like calculation of neutral oxygen vacancies was 0.8 eV off. All those tests but the oxygen vacancies' had VASP's energies for the supercells, and not our DFT code's. The cells weren't relaxed again in our DFT code, which would usually change the energies only slightly. A capture's relaxation and emission peak are more sensitive to that."}, "notes": ["Charges from 0 to −2 were calculated, in a supercell of 56 atoms whose images lie 9.8 Å apart. There, at one mean-value k-point, away from Γ, VASP relaxed seven defect structures with PBEsol, and then, with r²SCAN, the best at each charge that the defect held. A relaxation stops, often at its first step in the second functional, once it is predicted to gain under 4 meV more in the first or 8 meV in the second, and that gain is counted. One that runs out of steps may have up to 50 meV left. The size correction (after Kumagai and Oba) uses a static permittivity of 8.0 to 8.7 by axis.", "Aligned by the mean electrostatic potential, HSE06's valence-band top lies 0.81 eV below r²SCAN's, and its conduction-band bottom 0.18 eV above r²SCAN's, whose gap is 5.81 eV with the supercell's settings. The 4f electrons of Ho are held in the core, so any band edge, level or trapping that they would bring is left out. Unless it is said below, a deep level stays put while those edges move, so its depth changes by that edge's shift.", "The remaining notes are on the crystal's structure and ground state.", "Ho is calculated as trivalent, with its 4f electrons held in the core, so their moment and levels are left out. Its PAW file is pslibrary's, regenerated with an added f projector that was set by agreement with VASP.", "The gap in r²SCAN is usually too narrow, but the 4f levels that are left out, above all Pr's and Tb's, can really lie inside a wide gap, and make the real one narrower still."], "caution": "Some of these results are doubtful; see the notes after them.", "values": {"host_band_gap_eV": 6.8, "stable_charges": [0, -1, -2], "further_charges_may_be_stable": true, "transition_levels": [{"charges": "0/-1", "above_valence_band_eV": null, "below_conduction_band_eV": null}, {"charges": "-1/-2", "above_valence_band_eV": 2.31, "below_conduction_band_eV": 4.49, "kind": "hole localised at the defect"}], "formation_energy_with_fermi_level_at_valence_band_top_eV": {"0": null, "-1": 3.54, "-2": 5.86}, "formation_energy_with_fermi_level_in_mid_gap_eV": -0.95, "growth_for_these_energies": {"favours_the_defect": "most", "chemical_potentials_from_elements_at_0_K_eV": {"K": -2.68, "Ho": -9.51}, "in_equilibrium_with": ["O₂ gas at 1000 K and 1 bar", "solid Cs₄P₂O₇ (structure by analogy)", "solid K₄P₂O₇ (structure by analogy)"]}, "opposite_growth": {"chemical_potentials_from_elements_at_0_K_eV": {"K": -1.29, "Ho": -3.99}, "in_equilibrium_with": ["solid Cs₃Ho(PO₄)₂ (structure by analogy)", "solid Cs₃P₇ from the Materials Project", "solid Ho₂O₃ from the Materials Project", "solid HoPO₄ from the Materials Project"], "adds_to_formation_energy_eV": 4.12}, "unpaired_electrons_outside_4f_shells": {"-1": 1, "-2": 0}, "capture_of_a_carrier": {"charge_before": -1, "captures": "electron", "zero_phonon_line_eV": 4.49, "relaxation_energy_eV": 1.61, "mean_phonon_energy_meV": 80, "huang_rhys_factor": 20.2, "classical_barrier_to_nonradiative_capture_eV": 1.29, "emission_peak_if_radiative_eV": 2.88, "emission_width_at_300_K_eV": 0.88}}, "structure": {"cell": {"a": 5.651, "c": 7.955}, "sites": [["Cs", "1a", 0, 0, 0], ["K", "2d", "1/3", "2/3", 0.254], ["Ho", "1b", 0, 0, 0.5], ["P", "2d", "1/3", "2/3", 0.7313], ["O", "2d", "1/3", "2/3", 0.9214], ["O", "6i", 0.1849, 0.8151, 0.6624]], "relaxed_in": "r²SCAN", "starting_structure": "a measured one from the Crystallography Open Database"}, "ground_state": {"method": "r²SCAN", "program": "our DFT code", "energy_above_hull_meV_per_atom": 0, "magnetic_order_without_4f_moments": "none"}, "notes_on_the_results": {"notes": ["The formation energies and levels are from single points in our DFT code with r²SCAN, at the same k-point, on the structures that VASP relaxed: the perfect cell's and the defect's at a charge of −2, and also as the trapped hole distorts it. The elements' energies are our DFT code's too, as the chemical potentials are. The structures, the spins, the orbitals that decide which states count, the band masses and the relaxation that follows a capture are VASP's. So are r²SCAN's own gap and band edges above, and the energy by which the perfect crystal traps a carrier, which therefore compares only roughly with the energies here. Our DFT code holds the 4f electrons of Ho in the core too, with an f projector that was set by agreement with VASP.", "The level (0/−1) isn't given: a further hole may well be held like the one before it, but this method can't show how deeply. At the level (−1/−2) the hole is localised on a single O (one with 3 Cs, 2 K and 1 P neighbours). Its energy is taken from the orbital that it empties, in the distorted cell with that orbital filled, since r²SCAN would spread it out, and moves with the valence-band top from r²SCAN to HSE06. It isn't known whether the defect can turn positive.", "At a charge of −2, it has 6 O at 2.47 to 2.57 Å, where Ho had 6 O at 2.22 Å. At a charge of −1 the defect has the localised hole. 62% of its orbital is on one O, with 25% on another O nearby. The first O's bond to P, of 1.50 Å, lengthens by 0.06 Å, its 2 bonds to K, of 2.58 to 3.04 Å, lengthen by between 0.10 and 0.39 Å, and its 3 bonds to Cs, of 3.13 to 3.80 Å, change by between −0.20 and +0.21 Å. The O moves 0.28 Å relative to those neighbours.", "At a charge of −1 the defect can capture an electron from the conduction-band bottom, which frees 4.49 eV. The atoms then move, by 3.8 amu^½ Å in mass-weighted distance, and give 1.61 eV to phonons, so the emission peaks at 2.88 eV. Of that relaxation, 0.70 eV is the correction for the cell's size, mostly for the ions' polarisation beyond it. The motion and its forces are only those within the cell. By the forces that set off that motion, the phonons' mean energy is 80 meV, and so the Huang–Rhys factor is 20. That makes the band 0.84 eV wide at half its height in the cold, and 0.88 eV at 300 K. The two states' parabolas cross 1.3 eV up, which is the classical barrier to capture without light. Any error in HSE06's gap passes into these energies. Stiff modes rule the phonons' mean energy, so the Huang–Rhys factor is a lower bound. The electron is taken from its band's edge, though by this method it first traps itself in this crystal, by 0.16 eV, which would lower the zero-phonon line by as much. In our tests in GaN, this method's emission peaks were 0.15 to 0.9 eV too low.", "At a charge of −2 at least one starting structure didn't settle, or rearranged the whole cell, and is left out.", "By this method a hole also traps itself in the perfect crystal, by 1.04 eV, so no more than the rest of its depth binds it to the defect.", "These numbers aren't settled, and are only for information. With the Fermi level at the valence-band top, the formation energy came out at 3.29 eV or less at a charge of 0. A bound isn't a run's energy, but that of the next charge with a weakly bound carrier added.", "O₂ is taken as no richer than at 1000 K and 1 bar, and all else is at 0 K. With the Fermi level less than 3.88 eV below the conduction-band bottom its energy is below zero, so it would form until it had pushed the Fermi level back.", "Only the nearest neighbours are listed, so longer bonds may be left out. HSE06 often makes so wide a gap too narrow, by a few tenths of an eV or, in the widest, by over 2 eV, so levels may lie further from one edge or both than is given, and one just inside the true gap may be missed. The edges' error also passes into the formation energies of charged states, and of those with a shallow or localised carrier."]}, "run_times": {"this_property": ["Our DFT code, r²SCAN single point (14 atoms, 48 k-points): 7 s on 4 vCPUs (AMD EPYC).", "Our DFT code, HSE06 single point with band energies (14 atoms, 36 k-points, bands at 1 k-point): 33 s on 16 vCPUs (AMD EPYC).", "Our DFT code, r²SCAN single point with band energies (14 atoms, 100 k-points, bands at 4 k-points): 12 s on 4 vCPUs (AMD EPYC).", "Our DFT code, r²SCAN DFPT Γ-point phonons, permittivity and Born charges with their ground state (14 atoms, 48 k-points): 2.5 min on 16 vCPUs (AMD EPYC).", "pydefect, finite-size charge corrections, 12 runs: 2 to 3 s each on 4 vCPUs (AMD EPYC), summing to 29 s.", "Our DFT code, r²SCAN single point, 3 runs (56 atoms, 1 k-point): from 5 s to 6 s (both of those: charged cell) on 16 vCPUs (Intel Xeon), summing to 17 s.", "Our DFT code, r²SCAN single point with band energies (14 atoms, 100 k-points, bands at 14 k-points): 4 s on 16 vCPUs (Intel Xeon).", "Its runs, timed or not, include those on the perfect crystal, and any on an element, but not those behind its hull of competing phases."]}}